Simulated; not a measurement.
{"formula": "Tl2Cd3Cl8", "space_group": "C2/m", "property": "band gap", "method": {"name": "HSE06, without phonons or spin–orbit coupling, but for the values that name the coupling", "program": "dft"}, "notes": ["HSE06's band edges were sought on its k-mesh, at points where the ground state's bands lie at or near their edges, and where its own levels pointed to a narrower gap. So a place that symmetry doesn't fix is usually taken from those bands, and is only rough.", "The change that spin–orbit coupling makes to the gap is from HSE06 made self-consistent with it.", "In our tests on five halides of Tl or Pb, HSE06's gap with the coupling was 0.4 to 1.0 eV narrower than the measured one.", "Coordinates of k are in the reciprocal axes of the conventional cell."], "structure": {"cell": {"a": 15.243, "b": 7.735, "c": 6.749, "beta": 107.56}, "sites": [["Tl", "4i", 0.2661, 0, 0.8337], ["Cd", "2a", 0, 0, 0], ["Cd", "4h", 0, 0.2589, 0.5], ["Cl", "4i", 0.0999, 0, 0.4017], ["Cl", "4i", 0.3891, 0, 0.5457], ["Cl", "8j", 0.0981, 0.2356, 0.8915]], "relaxed_in": "r²SCAN+rVV10", "starting_structure": "a calculated one from the Alexandria database"}, "values": {"band_gap_eV": 4.53, "gap_type": "indirect", "valence_top_at": "near k = (0.95, 0.38, −0.06)", "conduction_bottom_at": "zone-boundary point k = (1, 0, 0)", "least_direct_gap_eV": 4.65, "least_direct_gap_at": "zone-boundary point k = (1, 0, 0)", "band_gap_with_spin_orbit_eV": 4.4, "least_direct_gap_with_spin_orbit_eV": 4.52}, "ground_state": {"method": "r²SCAN+rVV10", "program": "dft", "energy_above_hull_meV_per_atom": 42, "band_gap_eV": 3.93, "band_gap_with_spin_orbit_eV": 3.8, "magnetic_order": "none"}, "notes_on_the_results": {"on_the_method": {"known_error": "In our tests on ten ionic halides to which it gave 4 to 6 eV, HSE06 was 1.1 to 2.6 eV narrower than the measured band gap."}}, "run_times": {"this_property": ["HSE06 single point with band energies, 2 runs (13 atoms): 19 s (12 k-points, bands at 3 k-points) and 23 s (16 k-points, bands at 6 k-points) on 16 vCPUs (Intel Xeon).", "HSE06+SOC single point with band energies (13 atoms, 12 k-points, bands at 3 k-points): 51 s on 32 vCPUs (Intel Xeon).", "Together these used 38 vCPU-minutes."]}}